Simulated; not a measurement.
{"formula": "LaYO2Se", "space_group": "P2_1/m", "property": "large polarons", "method": {"name": "r²SCAN, by Fröhlich's model and Feynman's solution of it, from the band masses, the Born charges and the vibrations at Γ", "program": "dft", "known_error": "In our tests on six simple semiconductors and halides, the electrons' coupling lay within 20% of the value that follows from measurements in five (listed by Devreese, arXiv:cond-mat/0004497) and was half of it in CuCl (whose measured phonon we took from memory), and holes, edges of d or f bands and compounds of Pb, Bi or Po weren't tested."}, "notes": ["Spin–orbit coupling is left out. Where an edge is made of the levels of Se, other than s levels, it can change that carrier's mass severalfold, and the other values change with the mass.", "Masses are in electron masses, at the polar phonons' energy from each band edge, and α is the Fröhlich coupling. The model leaves out short-range forces, which can trap a carrier whatever its α.", "Here k is in the reciprocal vectors of the cell that is given.", "The remaining notes are on the crystal's structure and ground state.", "The gap in r²SCAN is typically 20 to 30% too narrow, by our tests."], "values": {"electron_frohlich_coupling": 2.61, "electron_polaron_binding_meV": 112, "electron_polaron_mass_m_e": 1.6, "hole_frohlich_coupling": 2.7, "hole_polaron_binding_meV": 118, "hole_polaron_mass_m_e": 1.9, "mean_longitudinal_polar_phonon_meV": 41}, "structure": {"cell": {"a": 6.674, "b": 4.107, "c": 7.815, "beta": 108.38}, "sites": [["La", "2e", 0.1919, 0.25, 0.4282], ["Y", "2e", 0.1709, 0.25, 0.9204], ["O", "2e", 0.9855, 0.25, 0.6299], ["O", "2e", 0.9853, 0.25, 0.1117], ["Se", "2e", 0.549, 0.25, 0.2466]], "relaxed_in": "r²SCAN", "starting_structure": "a calculated one from the Alexandria database"}, "ground_state": {"method": "r²SCAN", "program": "dft", "energy_above_hull_meV_per_atom": 16, "magnetic_order": "none"}, "notes_on_the_results": {"notes": ["ε∞ is 4.98 and ε₀ is 16.5, and 1/ε∞ − 1/ε₀, as a mean over directions, is 0.139. The longitudinal polar modes that screen most lie between 13 and 68 meV. One mean stands for them only roughly.", "Electrons, at a point near k = (0.5, 0.42, −0.5): the conductivity mass is 0.96, and α uses ⟨√m⟩² = 0.96. Summed over the polar modes, α is 2.61, and with a mean phonon of 41 meV the length √(ħ/2mω) is 9.8 Å. The polaron is bound by 112 meV, and its mass is 1.6.", "Holes, at the zone-boundary point k = (0.5, 0, −0.5): the conductivity mass is 0.81, and α uses ⟨√m⟩² = 1.1. Summed over the polar modes, α is 2.70, and with a mean phonon of 42 meV the length √(ħ/2mω) is 9.2 Å. The polaron is bound by 118 meV, and its mass is 1.9. With the band's anisotropy, the coupling is taken to add to the polaron's mass as α = 3.74 would in a round band. By direction and band, the masses run from about 0.35 to 3.3 or more, so one mass stands for them only roughly."]}, "run_times": {"this_property": ["r²SCAN DFPT Γ-point phonons, permittivity and Born charges with their ground state (10 atoms, 50 k-points, further k-points of its own for the field's response): 61 s on 16 vCPUs (Intel Xeon).", "r²SCAN single point with band energies, 2 runs (10 atoms, 50 k-points): 8 s (bands at 105 k-points) and 17 s (bands at 197 k-points) on 16 vCPUs (Intel Xeon).", "r²SCAN single point with band energies, 5 runs (10 atoms, 50 k-points): from 5 s (bands at 1 k-point) to 5 s (bands at 10 k-points) on 4 vCPUs (AMD EPYC), summing to 25 s.", "Together these used 25 vCPU-minutes."]}}